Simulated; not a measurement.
{"formula": "YbBr2", "space_group": "Pbca", "property": "refractive index and optical absorption", "method": {"name": "r²SCAN+rVV10 by independent particles, moved to HSE06's gap, without excitons, local fields, phonons or spin–orbit coupling", "program": "dft", "known_error": "We have no test on compounds of ytterbium, and in our tests on 54 other crystals with direct gaps over 1.2 eV, it missed the refractive index measured below the gap by 3% on average."}, "notes": ["The onsets share the error of HSE06's gap. In our tests on two compounds of divalent ytterbium, HSE06's gap without spin–orbit coupling was 0.3 and 0.85 eV narrower than the measured one.", "HSE06 puts ytterbium's filled 4f levels too high, so a gap that starts from them is too narrow, and far too narrow with the coupling.", "The remaining notes are on the crystal's structure and ground state.", "A real form can lie above another if it is made at high pressure or temperature. DFT can also misrank two forms, as r²SCAN puts rutile above anatase, and hcp Co above bcc.", "r²SCAN binds trivalent Yb too weakly, by about 0.6 eV for each Yb atom beyond its usual error, and divalent YbCl₂ by 0.4, in our tests against measurement.", "r²SCAN puts ytterbium's filled 4f states too high, so the real gap may be much wider than r²SCAN's.", "With spin–orbit coupling a gap in r²SCAN+rVV10 is usually too narrow, so it needn't be nearer the real one than the gap without."], "caution": "Some of these results are doubtful; see the notes after them.", "values": {"refractive_index_at_long_wavelengths": 1.92, "electronic_permittivity": 3.7, "refractive_index_at_589_nm": 1.98, "refractive_index_at_589_nm_by_polarisation": {"along a": 1.97, "along b": 1.97, "along c": 1.99}, "birefringence_at_long_wavelengths": 0.015, "birefringence_at_589_nm": 0.017, "abbe_number": 22, "onset_of_direct_absorption_at_1_per_μm_eV": 3.7, "onset_above_band_gap_eV": 0.39, "onset_of_direct_absorption_at_10_per_μm_eV": 3.82, "direct_absorption_at_589_nm_per_μm": 0, "efficiency_of_an_ideal_solar_cell_0.5_μm_thick_by_direct_absorption_percent": 0.9}, "structure": {"cell": {"a": 6.985, "b": 13.496, "c": 7.279}, "sites": [["Yb", "8c", 0.223, 0.1097, 0.0517], ["Br", "8c", 0.0068, 0.0346, 0.7316], ["Br", "8c", 0.1615, 0.7039, 0.3918]], "relaxed_in": "r²SCAN+rVV10", "starting_structure": "a calculated one from the Materials Project"}, "ground_state": {"method": "r²SCAN+rVV10", "program": "dft", "energy_above_hull_meV_per_atom": 11, "magnetic_order": "none"}, "notes_on_the_results": {"notes": ["The shift to HSE06's gap, of 2.22 eV, is probably set by d or f levels. It would then be false for the other transitions, and this spectrum far from the real one.", "Every transition is moved up by 2.22 eV, which makes the least direct gap 3.32 eV, as in HSE06. That is also its band gap, to within 0.02 eV.", "The transition across r²SCAN+rVV10's least direct gap, at Γ, is weak: its Kane energy 2|p|²/m is 0.08 eV, as a mean over polarisations (0.05 along a, 0.08 along b and 0.12 along c). That is summed over the 56 transitions within about 0.03 eV of the lowest. No transition at that point up to 3.0 eV higher has a mean Kane energy of 1 eV.", "Direct absorption that is under 1 per μm, but can still matter in a thick piece, begins at the least direct gap of 3.32 eV.", "The polarisations' onsets lie close together: their spread, from where one reaches 1 per μm to where all do, is 0.02 eV.", "Up to 10 eV, the mean ε₂, smoothed by 0.1 eV, has peaks of 2.4 at 4.1 eV and 0.93 at 5.7 eV.", "The shift exceeds the gap that it corrects, so the strength of the absorption near the edge is uncertain. r²SCAN+rVV10 misplaces the f levels of Yb, so the transitions from or to them are unreliable.", "Spin–orbit coupling, which is left out, narrows the least direct gap by 0.62 eV, and may move the onsets by as much. The Abbe number would be lower, with the edge so near to blue light. A solar cell's efficiency could be far from this one.", "The remaining notes are on the crystal's structure and ground state.", "The crystal lies 11 meV per atom above another structure of this formula, one built by analogy with a form of YbI₂, in space group P-3m1.", "The ground state's band edges weren't searched for again with spin–orbit coupling, so its gap with that may be too wide."]}, "run_times": {"this_property": ["HSE06 single point with band energies (24 atoms, 24 k-points, bands at 5 k-points): 5.0 min on 32 vCPUs (AMD EPYC).", "r²SCAN+rVV10 single point with independent-particle optics (24 atoms, 36 k-points, 18-point k-mesh for the optics, 313 bands, k·p interpolation between the k-points): 75 s on 16 vCPUs (AMD EPYC).", "r²SCAN+rVV10 single point with independent-particle optics (24 atoms, 36 k-points, 1 k-point for the optics, 78 empty bands): 33 s on 16 vCPUs (AMD EPYC).", "Together these used 3.2 vCPU-hours."]}}